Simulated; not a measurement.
{"formula": "C32H28Co3N6O10", "space_group": "P-1", "property": "band gap and magnetic moments under pressure", "method": {"name": "r²SCAN+rVV10, from cells of slightly less and more volume with the shape and atoms relaxed, at 0 K", "program": "dft", "known_error": "In our tests of r²SCAN on nine mostly stiff crystals without moments, the gap's dE/d ln V was on average 1.0 eV from the measured one and its dE/dP 7 meV per GPa, though a soft crystal's error per GPa can be many times that, and those tests say nothing of a magnet's slopes."}, "notes": ["Its molecules, chains or layers are only weakly bound to one another, so the modulus, and any slope per GPa, is rough.", "The remaining notes are on the crystal's structure and ground state.", "Without a U, the gap in r²SCAN+rVV10 of a compound with moments on an open d shell can be several times too narrow.", "r²SCAN+rVV10 can choose the wrong magnetic order, or give one to a crystal that really has none."], "caution": "The crystal's structure or ground state is in some doubt; see the notes after the results.", "values": {"gap_slope_with_pressure_meV_per_GPa": -82.8, "gap_slope_with_log_volume_eV": 1.76, "least_direct_gap_slope_with_log_volume_eV": 1.28, "log_moment_slope_with_log_volume": -0.05, "hydrostatic_bulk_modulus_GPa": 21.2}, "structure": {"cell": {"a": 8.19, "b": 9.892, "c": 10.139, "alpha": 88.75, "beta": 88.26, "gamma": 69.53}, "sites": [["N", "2i", 0.143, 0.7756, 0.0306], ["N", "2i", 0.3534, 0.8978, 0.4352], ["N", "2i", 0.4784, 0.0343, 0.7076], ["H", "2i", -0.0087, 0.7125, 0.9049], ["H", "2i", 0.0327, 0.728, 0.5998], ["H", "2i", 0.0486, 0.1146, 0.4939], ["H", "2i", 0.036, 0.4797, 0.6658], ["H", "2i", 0.1418, 0.2365, 0.7751], ["H", "2i", 0.1517, 0.4477, 0.9409], ["H", "2i", 0.2356, 0.1915, 0.2507], ["H", "2i", 0.222, 0.5505, 0.5022], ["H", "2i", 0.2743, 0.2249, 0.4137], ["H", "2i", 0.2716, 0.0848, 0.995], ["H", "2i", 0.2636, 0.9078, 0.5114], ["H", "2i", 0.3075, 0.8197, 0.1586], ["H", "2i", 0.4686, 0.5598, 0.2161], ["H", "2i", 0.4815, 0.6169, 0.5578], ["Co", "1a", 0, 0, 0], ["Co", "2i", 0.3565, 0.9179, 0.8045], ["C", "2i", 0.0283, 0.9107, 0.7033], ["C", "2i", 0.053, 0.159, 0.3946], ["C", "2i", 0.0999, 0.6738, 0.9712], ["C", "2i", 0.1661, 0.4048, 0.6429], ["C", "2i", 0.1859, 0.5278, -0.0069], ["C", "2i", 0.2228, 0.2698, 0.7042], ["C", "2i", 0.235, 0.1528, 0.3523], ["C", "2i", 0.2743, 0.7335, 0.1157], ["C", "2i", 0.2722, 0.4459, 0.5508], ["C", "2i", 0.3185, 0.484, 0.0839], ["C", "2i", 0.3635, 0.5897, 0.1466], ["C", "2i", 0.3695, 0.0064, 0.3584], ["C", "2i", 0.3898, 0.1766, 0.6703], ["C", "2i", 0.4096, 0.3261, 0.1098], ["C", "2i", 0.4394, 0.3542, 0.5173], ["C", "2i", 0.4954, 0.2198, 0.5792], ["O", "2i", 0.0511, 0.0482, 0.1904], ["O", "2i", 0.1774, 0.9175, 0.6707], ["O", "2i", 0.2229, 0.0268, 0.9443], ["O", "2i", 0.3634, 0.2358, 0.0527], ["O", "2i", 0.4669, 0.7079, 0.8075]], "relaxed_in": "r²SCAN+rVV10", "starting_structure": "a measured one from the Crystallography Open Database"}, "ground_state": {"method": "r²SCAN+rVV10", "program": "dft", "energy_above_hull_meV_per_atom": 164, "band_gap_eV": 1.18, "magnetic_order": "ferrimagnetic", "kind_of_order_is_decided_in_this_method": false}, "notes_on_the_results": {"notes": ["With 2% less and more volume (steps of 0.02 in ln V), and the shape and atoms relaxed, in the same magnetic order, the pressure changes by +0.45 and −0.40 GPa, which is a bulk modulus of 21.2 GPa. Each 1% of volume changes a by 0.18%, b by 0.17% and c by 0.70%, and the angles too.", "The r²SCAN+rVV10 gap changes by −35 meV when squeezed and by +35 meV when stretched, so dE/d ln V is 1.76 eV and dE/dP is −82.8 meV per GPa.", "The least direct gap changes by −25 meV when squeezed and by +26 meV when stretched, so its dE/d ln V is 1.28 eV and its dE/dP is −60.2 meV per GPa.", "The integral of the spin density's size, which is 0.11 μB per atom, changes by +0.10% when squeezed and by −0.09% when stretched, so d ln m/d ln V is −0.05. The net moment doesn't change.", "The remaining notes are on the crystal's structure and ground state.", "The magnetic order is undecided, since the lowest states are too close to rank with confidence.", "The gap depends on the order: in r²SCAN+rVV10 and on the same k-points, another state, with opposed spins and no net moment, has a gap that is 0.06 eV wider."]}, "run_times": {"this_property": ["r²SCAN+rVV10 relaxation in a fixed cell, 11 runs (79 atoms, 60 k-points, spin-polarised): from 84 s (1 step) to 10 min (9 steps) on 16 vCPUs, summing to 69 min.", "r²SCAN+rVV10 single point with band energies, 3 runs (79 atoms, 60 k-points, bands at 32 k-points, spin-polarised): 63 s to 1.7 min each on 16 vCPUs (Intel Xeon), summing to 4.1 min.", "Together these used 20 vCPU-hours."]}}